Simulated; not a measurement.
{"formula": "C2H6MnO6", "space_group": "P2_1/c", "property": "magnetic ground state among collinear orders", "method": {"name": "r²SCAN+U+rVV10 (U = 1.7 eV on Mn)", "program": "dft", "known_error": "On oxides and halides with a U in our tests, it told rightly whether a magnet has a net moment or is an antiferromagnet in 158 of 184, missed measured ordered moments by 0.3 μB on average, and gave an order to 10 of 11 that really have none. Its competing phases and elements may have used one too. Put on one zero, their energies agreed within 0.13 meV per atom in nine of ten, but about one magnetic run in fifty ended in another state."}, "notes": ["The moments are spins alone, and a site's is that within a sphere whose radius is about 0.4 of its atom's shortest bond.", "A label such as Mn1 counts that element's sites, in the structure's order.", "In our tests on oxides of divalent Mn or Ni, the gap in r²SCAN with a U was mostly too narrow, by up to 1.8 eV."], "caution": "Some of these results are doubtful; see the notes after them.", "values": {"magnetic_order": "antiferromagnetic", "kind_of_order_is_decided_in_this_method": true, "net_moment_μB_per_formula_unit": 0.0, "site_moments_μB": {"Mn1": [4.28, -4.28], "Mn2": [4.26, -4.26]}, "list_of_orders": [{"order": "spins opposed in half of the Mn1–Mn2 pairs at 5.61 Å and none of the Mn1–Mn1 pairs at 5.94 Å", "energy_meV_per_magnetic_atom": -1.3}, {"order": "the ground state's order (spins opposed in none of the Mn1–Mn2 pairs at 5.61 Å and all of the Mn1–Mn1 pairs at 5.94 Å)", "energy_meV_per_magnetic_atom": -1.2}, {"order": "spins opposed in half of the Mn1–Mn2 pairs at 5.61 Å and all of the Mn1–Mn1 pairs at 5.94 Å", "energy_meV_per_magnetic_atom": -1.2}, {"order": "spins opposed in all of the Mn1–Mn2 pairs at 5.61 Å and all of the Mn1–Mn1 pairs at 5.94 Å", "energy_meV_per_magnetic_atom": -1.2}, {"order": "parallel spins", "energy_meV_per_magnetic_atom": 0}]}, "structure": {"cell": {"a": 8.724, "b": 7.045, "c": 9.565, "beta": 98}, "sites": [["Mn", "2a", 0, 0, 0], ["Mn", "2d", 0.5, 0, 0.5], ["H", "4e", 0.0441, 0.1516, 0.2777], ["H", "4e", 0.1658, 0.0424, 0.624], ["H", "4e", 0.2086, 0.1027, 0.2347], ["H", "4e", 0.262, 0.6282, 0.4496], ["H", "4e", 0.2988, 0.088, 0.9815], ["H", "4e", 0.4031, 0.7572, 0.7494], ["C", "4e", 0.1658, 0.5974, 0.0726], ["C", "4e", 0.481, 0.1902, 0.2083], ["O", "4e", 0.0566, 0.7092, 0.0867], ["O", "4e", 0.0999, 0.1253, 0.1971], ["O", "4e", 0.2262, 0.002, 0.9249], ["O", "4e", 0.2759, 0.6361, 0.0041], ["O", "4e", 0.4111, 0.088, 0.2866], ["O", "4e", 0.4261, 0.2624, 0.5845]], "relaxed_in": "r²SCAN+U+rVV10 (U = 1.7 eV on Mn)", "starting_structure": "a measured one from the Crystallography Open Database"}, "ground_state": {"method": "r²SCAN+U+rVV10", "program": "dft", "energy_above_hull_meV_per_atom": 89}, "notes_on_the_results": {"notes": ["By their coarse meshes of k-points, the list's energies can be several meV off.", "Spins are parallel out to 5.61 Å, and opposed in all of the Mn1–Mn1 pairs at 5.94 Å and in all of the Mn2–Mn2 pairs at 5.94 Å. The spins form alternating (001) layers, 4.7 Å apart.", "This is the lowest state found from 18 collinear starts. The list's distances and energies, per Mn, are from rougher runs with fewer k-points, on the structure relaxed from parallel spins. With the full k-points, and relaxed only where that promised a gain, this state lies 1.2 meV per Mn below parallel spins. Relaxing this order promised next to no gain, so its structure is the one to which the parallel start relaxed. The list leaves out further states, from −0.7 up."]}}